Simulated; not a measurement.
{"formula": "CrTaNbO6", "space_group": "P4_2nm", "property": "a calculation that gave no result", "of": {"calculation": "a fit to the energies of spin orders", "settings": {"transition": "Néel"}}, "method": {"name": "a fit to the energies of spin orders, for the crystal as relaxed in r²SCAN+U (U = 1 eV on Cr)", "program": "The DFT code for the ground state"}, "notes": ["The remaining notes are on the crystal's structure and ground state.", "r²SCAN+U can choose the wrong magnetic order, or give one to a crystal that really has none."], "caution": "The crystal's structure or ground state is in some doubt; see the notes after the results.", "structure": {"cell": {"a": 4.692, "c": 9.154}, "sites": [["Cr", "2a", 0, 0, 0], ["Ta", "2a", 0, 0, 0.3391], ["Nb", "2a", 0, 0, 0.6646], ["O", "4c", 0.2031, 0.2031, 0.4954], ["O", "4c", 0.1969, 0.1969, 0.1686], ["O", "4c", 0.1995, 0.1995, 0.8368]], "relaxed_in": "r²SCAN+U (U = 1 eV on Cr)", "starting_structure": "a calculated one from the Alexandria database"}, "ground_state": {"method": "r²SCAN+U", "program": "dft", "energy_above_hull_meV_per_atom": 16, "magnetic_order": "antiferromagnetic", "kind_of_order_is_decided_in_this_method": false}, "notes_on_the_results": {"notes": ["The calculation in r²SCAN+U (U = 1 eV on Cr) gave no ordering temperature. The couplings were to be fitted to the energies of collinear orders. 13 runs were made, in cells of up to 36 atoms, of which 6 are left out, for moments that changed their sizes or directions. The k-meshes have 50 to 100 points. That leaves too few to fix the couplings, so there are no values. Spins that turn over or change size with their order don't follow a Heisenberg model.", "The remaining notes are on the crystal's structure and ground state.", "The ground state's band edges weren't searched for again with spin–orbit coupling, so its gap with that may be too wide.", "The crystal has moments on Nb, which has no U, and in our tests on such compounds so narrow a gap in r²SCAN+U was typically a seventh of HSE06's."]}, "run_times": {"this_calculation": ["r²SCAN+U single point, 9 runs (36 atoms, spin-polarised): from 21 s to 29 s (both of those: 75 k-points) on 16 vCPUs (AMD EPYC), summing to 3.7 min.", "r²SCAN+U single point, 4 runs (18 atoms, 100 k-points, spin-polarised): 25 to 33 s each on 4 vCPUs (AMD EPYC), summing to 1.9 min.", "Together these used 67 vCPU-minutes."]}}